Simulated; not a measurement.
{"formula": "Sc3Te4", "space_group": "C2/m", "property": "surface energy and work function", "of": {"face": "(2 0 -1)", "termination": "Te, with Sc at 0.39 Å beneath it as cut"}, "method": {"name": "r²SCAN+rVV10 on a slab", "program": "dft", "known_error": "In our r²SCAN tests on four faces of Fe and Ni, work functions were 0.25 to 1.0 eV too low, and Fe's mean surface energy matched measurement; other magnets' are untested."}, "notes": ["The slab was started in the crystal's magnetic order, and no other was tried at the face.", "The surface stress is rough: in our test on one face of a metal, it went from 0.8 to 1.9 N/m with the mesh and the thickness.", "The cut breaks 6.4 Sc–Te (2.98 Å) bonds per nm², for the two new faces together.", "The slab is bare and stoichiometric. A learned potential (PET-OMat) chose its cut and starting positions, from which r²SCAN+rVV10 relaxed it. A reconstruction may have been missed, and no other thickness was tried.", "The values leave out spin–orbit coupling."], "caution": "Some of these results are doubtful; see the notes after them.", "values": {"surface_energy_J_per_m2": 0.4, "work_function_eV": 4.11, "tensile_surface_stress_averaged_over_directions_N_per_m": 0.5, "outer_atoms_move_out_from_slab_middle_A": {"Te": 0.05}}, "structure": {"cell": {"a": 15.221, "b": 4.114, "c": 7.209, "beta": 117.87}, "sites": [["Sc", "2a", 0, 0, 0], ["Sc", "4i", 0.254, 0, 0.2735], ["Te", "4i", 0.1182, 0, 0.4528], ["Te", "4i", 0.3709, 0, 0.0373]], "relaxed_in": "r²SCAN+rVV10", "starting_structure": "a calculated one from the Alexandria database", "slab": {"atoms": 14, "thickness_A": 12.7, "surface_cell": {"a": 4.11, "b": 7.93, "gamma": 105.0}}}, "ground_state": {"method": "r²SCAN+rVV10", "program": "dft", "energy_above_hull_meV_per_atom": 5, "magnetic_order": "antiferromagnetic", "kind_of_order_is_decided_in_this_method": false}, "notes_on_the_results": {"notes": ["The atoms of so soft a crystal can stay where the learned potential left them, with forces under the limit, so the outer atoms' moves are unsure.", "The remaining notes are on the crystal's structure and ground state.", "The crystal lies 5 meV per atom above another structure of this formula, one built by analogy with a form of Y₃Te₄, in space group Pbam.", "The magnetic order is undecided, since the lowest states are too close to rank with confidence. DFT often gives a metal weak moments that the real one lacks, so this one's may not be real."]}, "run_times": {"this_property": ["The learned potential PET-OMat, first guess at the structure, which DFT may not use (14 atoms): 9 s on 4 vCPUs (AMD EPYC).", "The learned potential PET-OMat, screening and relaxations of candidate slabs, 3 runs (at most 96 atoms): from 61 s (1 face) to 2.4 min (16 faces) on 16 vCPUs, summing to 4.8 min.", "r²SCAN+rVV10 relaxation in a fixed cell, 4 runs (spin-polarised, cell with vacuum): from 93 s (56 atoms, 15 k-points, 4 steps) to 15 min (56 atoms, 15 k-points, 6 steps) on 16 vCPUs, summing to 21 min.", "r²SCAN+rVV10 single point, 8 runs (spin-polarised): from 66 s (14 atoms, 588 k-points) to 16 min (56 atoms, 28 k-points, cell with vacuum) on 16 vCPUs, summing to 32 min.", "Together these used 15 vCPU-hours.", "These runs were for 4 cuts of its faces together."]}}